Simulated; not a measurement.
{"formula": "SeO2", "space_group": "P2_12_12_1", "property": "dielectric response", "method": {"name": "r²SCAN perturbation theory for the field, and r²SCAN+rVV10 finite displacements for the vibrations, at 0 K", "program": "dft", "known_error": "In our tests against measurements, in r²SCAN, electronic permittivities of main-group and closed-shell compounds were typically 4% too high (65 crystals), and static ones under 20 were 4% off (85, mostly measured at room temperature)."}, "notes": ["The indices and the reflectance, at normal incidence, hold well below the gap and above the vibrations, and the polarisability is by Clausius and Mossotti's relation. A single permittivity is a mean over directions, and the single index and the reflectance follow from the mean electronic permittivity. The principal indices are listed lowest first, and the birefringence is their spread.", "Tensors have x along a and y in the plane of a and b, and a Born tensor is that of the atom at its site's listed position, with a row for each direction of the field. An element's sites are numbered in the structure's order.", "The listed frequencies are harmonic, at Γ and transverse, with each degenerate set given once. Stability away from Γ wasn't calculated.", "The static permittivity is for a cell that keeps its shape, so it leaves out any part from a piezoelectric strain.", "The remaining notes are on the crystal's structure and ground state.", "The gap in r²SCAN+rVV10 is typically 20 to 30% too narrow, by our tests."], "caution": "The crystal's structure or ground state is in some doubt; see the notes after the results.", "structure": {"cell": {"a": 4.285, "b": 4.993, "c": 8.026}, "sites": [["Se", "4a", 0.1718, 0.0676, 0.4024], ["O", "4a", 0.1959, 0.1971, 0.2174], ["O", "4a", 0.2203, 0.6386, 0.0334]], "relaxed_in": "r²SCAN+rVV10", "starting_structure": "a calculated one from the Alexandria database"}, "values": {"static_permittivity": 10.3, "electronic_permittivity": 4.03, "ionic_permittivity": 6.3, "refractive_index": 2.01, "principal_refractive_indices": [1.825, 2.074, 2.114], "birefringence": 0.289, "reflectance_below_the_gap": 0.112, "electronic_polarisability_Å3_per_formula_unit": 5.15, "static_permittivity_tensor": [[12.1, 0, 0], [0, 6.01, 0], [0, 0, 12.8]], "electronic_permittivity_tensor": [[4.3, 0, 0], [0, 3.33, 0], [0, 0, 4.47]], "born_charges_e": [{"site": "Se", "mean": 3.55, "tensor": [[3.89, 0.87, 0.33], [0.3, 2.47, 0.15], [-0.39, 1.0, 4.31]]}, {"site": "O1", "mean": -1.62, "tensor": [[-0.95, 0.02, 0.08], [0.3, -1.31, 0.38], [-0.21, 0.93, -2.6]]}, {"site": "O2", "mean": -1.93, "tensor": [[-2.94, -1.16, 0.92], [-0.27, -1.15, 0.29], [1.04, 1.38, -1.7]]}], "infrared_active_frequencies_cm-1": [79, 112, 138, 143, 156, 169, 194, 202, 204, 287, 294, 304, 340, 360, 392, 461, 509, 531, 570, 659, 703, 912, 914, 969], "permittivity_that_each_adds": [1.5, 0.01, 0.26, 0.06, 0.0, 0.46, 0.03, 0.67, 0.0, 0.04, 0.1, 0.59, 0.08, 0.23, 0.04, 0.34, 0.69, 0.67, 0.09, 0.23, 0.02, 0.03, 0.14, 0.0], "other_optical_frequencies_cm-1": [48, 112, 130, 201, 289, 327, 458, 515, 891], "highest_polar_longitudinal_frequency_cm-1": 975}, "measured": ["Measured on SeO2 (P42/mbc): refractive index 1.76 (at 589 nm).", "Measured on SeO2 (P42/mbc): size of the birefringence 0.03 (at 589 nm)."], "ground_state": {"method": "r²SCAN+rVV10", "program": "dft", "energy_above_hull_meV_per_atom": 20, "magnetic_order": "none"}, "notes_on_the_results": {"notes": ["Of the 6.30 that the ions add to the mean permittivity, 1.50 comes from the vibration at 79 cm⁻¹ (kinetic energy 72% Se and 28% O), 0.69 from that at 509 cm⁻¹ (86% O and 14% Se) and 0.67 from that at 531 cm⁻¹ (97% O). The polar vibrations' mean frequency, weighted by what each adds and taken over inverse squares, is 142 cm⁻¹.", "The lowest optical vibration's kinetic energy is 79% Se and 21% O, and the highest one's 84% O and 16% Se.", "The remaining notes are on the crystal's structure and ground state.", "The crystal lies 20 meV per atom above another structure of this formula, a measured one (COD 9008418) in space group P4_2/mbc."]}, "run_times": {"this_property": ["r²SCAN+rVV10 finite-difference Γ-point phonons with their ground state (12 atoms, 72 k-points): 56 s on 16 vCPUs (AMD EPYC).", "r²SCAN DFPT permittivity and Born charges with their ground state (12 atoms, 72 k-points, further k-points of its own for the field's response): 11 s on 16 vCPUs (AMD EPYC).", "Together these used 18 vCPU-minutes."]}}